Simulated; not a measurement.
{"formula": "AlCl3", "space_group": "C2/m", "property": "phonon spectrum", "method": {"name": "harmonic phonons by finite displacements in r²SCAN+rVV10", "program": "The DFT code for the forces and phonopy 4.13 for the dynamical matrices, with our own scripts for the force constants, their interpolation and the sums", "known_error": "In our tests of r²SCAN on insulators without moments, the highest optical frequency at Γ, without any longitudinal shift, was typically 1.3% from the measured one (91 crystals) and the entropy at 298 K 1.2% (62), with nine in ten within about 6 and 4%, but one soft polar mode was 30% too low. Those tests had phonopy's usual interpolation, and not this one, which hasn't been tested against measurement. It's least sure for the softest sound waves, which it can make too stiff or too soft, and so for the displacements, above all in layers, chains or molecules."}, "notes": ["The force constants are from frozen waves at 6 distinct wavevectors, on a superlattice that is at least 11 Å across.", "The LO–TO splitting is from Born charges and ε∞ found by perturbation theory with r²SCAN.", "The optical frequencies at Γ are without the shift of the longitudinal modes.", "The sums over the modes are given whether or not the crystal survives to each temperature, and leave out anharmonicity and thermal expansion.", "An instability between the calculated wavevectors could be missed, as could a weak one to a uniform strain.", "The Debye temperature is that of a Debye spectrum with the same mean frequency, and can lie far from the usual one, which rests on the sound waves.", "Wavevectors q are in the reciprocal axes of the conventional cell. After ≡ comes the shortest equivalent one.", "The remaining notes are on the crystal's structure and ground state.", "The gap of a halide in r²SCAN+rVV10 is typically 25 to 35% too narrow, by our tests."], "caution": "Some of these results are doubtful; see the notes after them.", "structure": {"cell": {"a": 5.924, "b": 10.254, "c": 6.12, "beta": 108.36}, "sites": [["Al", "4g", 0, 0.1665, 0], ["Cl", "4i", 0.2165, 0, 0.2294], ["Cl", "8j", 0.2478, 0.1783, 0.7727]], "relaxed_in": "r²SCAN+rVV10", "starting_structure": "a measured one from the Crystallography Open Database"}, "values": {"has_imaginary_modes": false, "highest_frequency_cm-1": 496, "optical_frequencies_at_gamma_cm-1": [119, 121, 142, 174, 176, 177, 179, 200, 204, 248, 248, 256, 257, 308, 309, 314, 322, 323, 391, 391, 448], "highest_longitudinal_frequency_at_gamma_cm-1": 496, "frequencies_at_zone_boundary_cm-1": {"q = (0, 0, 1/2)": [28, 28, 63, 119, 120, 143, 172, 176, 177, 179, 199, 201, 247, 250, 256, 257, 304, 309, 314, 322, 323, 391, 391, 496], "q = (1, 0, 0) ≡ (0, 1, 0)": [54, 85, 88, 127, 142, 146, 150, 154, 168, 186, 207, 211, 227, 246, 262, 263, 301, 307, 311, 343, 378, 387, 431, 441], "q = (1/2, 1/2, 0)": [60, 84, 89, 132, 143, 144, 152, 154, 170, 184, 204, 208, 228, 245, 263, 268, 302, 306, 311, 342, 373, 391, 420, 436], "q = (1/2, 1/2, 1/2)": [63, 87, 88, 125, 143, 144, 154, 155, 169, 182, 204, 205, 227, 250, 263, 264, 303, 305, 312, 344, 362, 398, 425, 431], "q = (1, 0, 1/2) ≡ (0, 1, 1/2)": [70, 85, 92, 129, 142, 144, 154, 155, 171, 182, 203, 204, 230, 248, 266, 267, 303, 305, 310, 346, 356, 406, 416, 419]}, "dispersion_cm-1": {"(ζ, 0, 0)": {"ζ = 0": [0, 0, 0, 119, 121, 142, 174, 176, 179, 187, 200, 204, 248, 250, 256, 257, 308, 309, 314, 323, 391, 391, 413, 463], "ζ = 1/4*": [28, 50, 77, 122, 124, 137, 154, 164, 192, 195, 203, 218, 228, 236, 252, 268, 309, 310, 312, 330, 376, 396, 423, 448], "ζ = 1/2*": [64, 92, 110, 112, 120, 148, 148, 161, 164, 198, 202, 219, 224, 243, 251, 282, 305, 307, 310, 341, 356, 402, 414, 442], "ζ = 3/4*": [78, 89, 106, 115, 125, 141, 149, 151, 175, 199, 205, 210, 223, 249, 253, 285, 304, 307, 308, 343, 356, 399, 413, 447], "ζ = 1": [54, 85, 88, 127, 142, 146, 150, 154, 168, 186, 207, 211, 227, 246, 262, 263, 301, 307, 311, 343, 378, 387, 431, 441]}, "(0, ζ, 0)": {"ζ = 0": [0, 0, 0, 119, 121, 142, 174, 176, 177, 190, 200, 204, 248, 250, 256, 257, 309, 309, 314, 321, 391, 391, 435, 448], "ζ = 1/4*": [12, 29, 46, 121, 122, 138, 162, 170, 189, 193, 205, 205, 239, 241, 259, 260, 309, 310, 313, 325, 388, 395, 436, 442], "ζ = 1/2*": [30, 53, 90, 120, 125, 132, 150, 162, 195, 198, 208, 216, 225, 232, 260, 261, 308, 310, 311, 332, 383, 400, 431, 439], "ζ = 3/4*": [48, 69, 106, 123, 132, 135, 147, 155, 182, 197, 208, 210, 223, 243, 261, 262, 305, 308, 311, 339, 379, 394, 429, 440], "ζ = 1": [54, 85, 88, 127, 142, 146, 150, 154, 168, 186, 207, 211, 227, 246, 262, 263, 301, 307, 311, 343, 378, 387, 431, 441]}, "(0, 0, ζ)": {"ζ = 0": [0, 0, 0, 119, 121, 142, 174, 176, 177, 179, 200, 204, 248, 248, 256, 257, 308, 309, 314, 321, 323, 391, 391, 496], "ζ = 1/8*": [9, 9, 23, 119, 121, 143, 173, 175, 178, 179, 200, 203, 248, 248, 256, 257, 308, 309, 314, 322, 323, 391, 391, 496], "ζ = 1/4*": [18, 18, 43, 120, 120, 143, 172, 175, 178, 179, 200, 201, 248, 249, 256, 257, 307, 309, 314, 322, 323, 391, 391, 496], "ζ = 3/8*": [25, 25, 58, 119, 120, 143, 171, 175, 177, 179, 200, 201, 248, 250, 256, 257, 305, 309, 314, 322, 323, 391, 391, 496], "ζ = 1/2": [28, 28, 63, 119, 120, 143, 172, 176, 177, 179, 199, 201, 247, 250, 256, 257, 304, 309, 314, 322, 323, 391, 391, 496]}}, "density_of_states": {"bin_width_cm-1": 25, "percent_of_modes": [0, 2, 5, 4, 8, 9, 7, 7, 10, 8, 6, 1, 13, 4, 3, 3, 5, 4, 1, 0]}, "mean_frequency_cm-1": 233, "mean_frequency_by_element_cm-1": {"Al": 308, "Cl": 208}, "debye_temperature_of_the_mean_frequency_K": 446, "widest_gap_cm-1": 13, "branch_groups": [{"branches": 16, "range_cm-1": [0, 288], "kinetic_energy_percent": {"Cl": 87, "Al": 13}}, {"branches": 3, "range_cm-1": [301, 314], "kinetic_energy_percent": {"Cl": 84, "Al": 16}}, {"branches": 5, "range_cm-1": [321, 496], "kinetic_energy_percent": {"Al": 69, "Cl": 31}}], "zero_point_energy_meV_per_atom": 43.3, "vibrational_free_energy_meV_per_atom": {"50 K": 43, "100 K": 40, "200 K": 27, "298 K": 3, "600 K": -109, "1000 K": -316}, "vibrational_entropy_J_per_K_mol_atoms": {"50 K": 2.2, "100 K": 7.6, "200 K": 18.5, "298 K": 26.9, "600 K": 43.2, "1000 K": 55.7}, "isochoric_heat_capacity_J_per_K_mol_atoms": {"50 K": 4.5, "100 K": 11.7, "200 K": 19.4, "298 K": 22.1, "600 K": 24.2, "1000 K": 24.7}, "isochoric_specific_heat_at_298_K_J_per_g_K": 0.664, "mean_on_site_force_constant_N_per_m": {"Al": 173, "Cl": 107}, "rms_displacement_along_one_axis_at_298_K_Å": {"Al": 0.109, "Cl": 0.118}, "rms_displacement_along_one_axis_at_0_K_Å": {"Al": 0.053, "Cl": 0.055}, "rms_displacement_by_axis_at_298_K_Å": {"Al": {"a": 0.098, "b": 0.096, "c": 0.127}, "Cl": {"a": 0.111, "b": 0.11, "c": 0.129}}}, "measured": ["The measured heat capacity is 22.77 J/(K·mol of atoms), at 298.15 K (quoted by the CRC Handbook of Chemistry and Physics, 2000).", "The measured standard entropy is 27.32 J/(K·mol of atoms), at 298.15 K (quoted by the CRC Handbook of Chemistry and Physics, 2000).", "A measured heat capacity is at constant pressure, and so tends to lie above one at constant volume. It also includes any share of the spins and of the conduction electrons.", "A measured entropy includes any share of the spins and of the conduction electrons, and what expansion adds, which a value at a fixed volume leaves out.", "Measured: heat capacity 91.84 J/(mol K) (298 K).", "Measured: heat capacity 91.84 J/(mol K), or 22.96 J/(K·mol of atoms) (298 K).", "Measured: standard entropy 109.3 J/(mol K), or 27.32 J/(K·mol of atoms) (monoclinic, 298 K).", "Measured: standard entropy 110.67 J/(mol K) (298 K).", "Measured: standard entropy 110.7 J/(mol K), or 27.68 J/(K·mol of atoms) (298.15 K)."], "ground_state": {"method": "r²SCAN+rVV10", "program": "dft", "energy_above_hull_meV_per_atom": 0, "magnetic_order": "none"}, "notes_on_the_results": {"notes": ["For the interpolation, each force constant, apart from the dipoles' part, which is summed by Ewald's method, is shared among its pair's periodic images, with weights that fall as the seventh power of their distance, and the shares are then adjusted to meet Born and Huang's conditions of rotational invariance and zero stress. That leaves the modes at the superlattice's own wavevectors as they were calculated.", "The zone's boundary is listed only where a wave doubles the cell. The softest mode there has 79% of its kinetic energy on Cl and 21% on Al, and moves the atoms mostly along b.", "The displacements are rough, since they rest on long waves that slide layers, chains or molecules past one another.", "The dispersion's lines are in the reciprocal axes of the conventional cell, and run from Γ up to the wave that doubles the primitive cell. A point with * is interpolated, which is least sure for the lowest branches, and can make a real mode imaginary, or an imaginary one real. At ζ = 0 the longitudinal modes have their shift for that direction."]}, "run_times": {"this_property": ["r²SCAN+rVV10 single point, 60 runs: from 10 s (8 atoms, 4×4×4 k-mesh) to 21 s (16 atoms, 32 k-points) on 4 vCPUs (AMD EPYC), summing to 15 min.", "r²SCAN DFPT permittivity and Born charges with their ground state (8 atoms, 60 k-points, further k-points of its own for the field's response): 12 s on 4 vCPUs (Intel Xeon 6975P-C).", "phonopy, phonon spectrum and thermal properties from given force constants (8 atoms): 2 s on 4 vCPUs (AMD EPYC).", "phonopy, phonon spectrum and thermal properties from given force constants (8 atoms): 8 s on 1 vCPU (Intel Xeon).", "phonopy, phonon density of states from given force constants (8 atoms): 3 s on 1 vCPU (Intel Xeon).", "phonopy, phonon dispersion from given force constants (8 atoms): 1 s on 1 vCPU (Intel Xeon).", "Together these used 62 vCPU-minutes."]}}